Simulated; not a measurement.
{"material": "P6/mmm BaAg₅(10-10) on I4/mmm WSi₂(101)", "family": "joints between two conductors", "design": {"substrate": "WSi2", "film": "BaAg5", "fit": 1}, "method": "One abrupt interface between two stoichiometric slabs in vacuum, at 0 K, with the film strained to the substrate. Indices are on the axes of each space group's standard setting. Each crystal was relaxed beforehand in r²SCAN+rVV10 in VASP. The learned potential PET-MAD ranked its faces and endings, and with D3 chose the arrangement, and but for magnetic metals and some other magnets set the film's thinning and inner displacements and each slab's far face, which DFT holds as they are. r²SCAN+rVV10 in our DFT code (PAW, 480 eV, dipole correction) relaxed up to 6 Å on each side of the interface, and the same atoms of each slab alone, for up to three pairs of endings. The values are those of the pair with the highest work of separation less the cost of its two cuts, which is the potential's less what the bare slabs gain in DFT.", "check_against_measurements": {"summary": "The works were compared with published values for 30 pairs. The 6 pairs of solid elements, whose values rest on estimated surface energies, were 0.27 J/m² off (root mean square), but the 24 of a metal on a carbide, nitride or boride, mostly measured as liquid drops and then raised by 28% (the median by which the solid metals' calculated surface energies exceed their liquids' measured surface tensions), were 1.3 J/m² too high on average, and their differences hardly beat predicting none (1.15 against 1.26 J/m²). The work functions of 41 faces, nearly all of elements, were 0.31 eV off, and 0.11 eV too low on average. Works between other compounds, and the distance, are unchecked. About a fifth of the library was added after this comparison: most of its magnets, ordered alloys and semimetals, every crystal of over 24 atoms, and those with Pr, Nd or a noble gas.", "properties": {"work of separation": {"bar": "missed, with an error in a change of 1.18 J/m², against a bar of 0.45 and 1.44 for predicting no change", "least_change_taken_as_resolved": "1.45 J/m²"}, "contact potential": {"bar": "missed, with an error in a change of 0.41 eV, against a bar of 0.30 and 0.82 for predicting no change", "least_change_taken_as_resolved": "0.45 eV"}}}, "warnings": ["Nothing tests how far the two crystals would react in time, or whether this interface could be grown. Other faces, endings or oxygen contents can give very different values."], "substrate": {"formula": "WSi2", "space_group": "I4/mmm", "lattice_lengths_A": [3.204, 3.204, 7.795], "face": "(101)", "cells_in_the_ending": 1, "outer_planes_before_relaxing": "Si, W at 1.0 Å, Si at 2.0 Å, Si at 3.0 Å", "on_the_relaxed_bare_face": "each element's outermost atom lies at a depth of 0.0 Å for Si and 1.0 Å for W", "bare_work_function_eV": 5.18}, "film": {"formula": "BaAg5", "space_group": "P6/mmm", "lattice_lengths_A": [5.825, 5.825, 4.541], "face": "(10-10)", "cells_in_the_ending": 1, "outer_planes_before_relaxing": "BaAg, Ag at 1.7 Å, Ag₂ at 2.5 Å", "on_the_relaxed_bare_face": "each element's outermost atom lies at a depth of 0.0 Å for Ba and 0.1 Å for Ag", "note": "The lattice lengths are the unstrained crystal's, and the bare levels the strained film's.", "bare_work_function_eV": 2.81}, "fit": "2 cells of BaAg₅(10-10) on 4 of WSi₂(101), with [0001] along [11-1], in 54.0 Å² and 84 atoms; the film is strained by +2.8% and −0.7% in the plane and −0.8% along its normal", "values": {"work_of_separation_J_per_m2": 1.94, "shortest_distance_across_A": 2.54, "contact_potential_eV": -2.37}, "standard_errors": {"work_of_separation_J_per_m2": 0.01, "contact_potential_eV": 0.67, "shortest_distance_across_A": 0.04}, "definitions": {"work_of_separation_J_per_m2": "The energy to part the interface into two relaxed slabs, with the film still strained.", "shortest_distance_across_A": "The shortest distance between an atom of the substrate and one of the film.", "contact_potential_eV": "The film's work function less the substrate's, on the bare faces that join.", "standard_errors": "Rough allowances for tied endings, a field in a slab, charge in r²SCAN's bands or a semimetal's gap on the k-mesh. They aren't statistical, and leave out the method's own error."}, "search": ["the learned potential PET-MAD, with D3's dispersion, relaxed 32 placings of 2 pairs of endings, and has a work of separation of 2.04 J/m² for this one", "WSi₂ ends, before relaxing and in one cell of its face, in Si, W at 1.0 Å, Si at 2.0 Å, Si at 3.0 Å", "BaAg₅ ends, before relaxing and in one cell of its face, in BaAg, Ag at 1.7 Å, Ag₂ at 2.5 Å"], "other_endings": ["in the same DFT with BaAg₅ ending in Ag, Ag₂ at 0.8 Å, Ag at 1.7 Å, which ranks 0.02 J/m² behind: contact potential −1.02 eV and work of separation 1.93 J/m², with a bare work function of 4.15 eV for BaAg₅ and Ag–Si nearest across (its joined cell's furthest atom, of Ag, moved 0.39 Å)", "another pair of endings ties with the first, in this ranking or in the potential's alone, so its values could have come first"], "bonding": "shortest distance across 2.54 Å (Ag–Si, the film's atom first); contacts within 1.17 times their covalent radii and 0.7 Å of both atoms' shortest: Ag–Si 9.3 per nm² at 2.54–2.93 Å, Ag–W 3.7 per nm² at 3.06–3.13 Å, Ba–Si 5.6 per nm² at 3.15–3.18 Å, Ba–W 5.6 per nm² at 3.49–3.77 Å", "structure": {"cell_A": [[-1.602, 4.214, 0.0], [-11.213, -4.214, 0.0], [0.0, 0.0, 40.32]], "symbols": "Si W Si Si W Si Si W Si Si W Si Si W Si Si W Si Si W Si Si W Si Si W Si Si W Si Si W Si Si W Si Si W Si Si W Si Si W Si Si W Si Ag Ag Ag Ag Ba Ag Ag Ag Ag Ag Ba Ag Ag Ag Ag Ag Ba Ag Ag Ag Ag Ag Ba Ag Ag Ag Ag Ag Ba Ag Ag Ag Ag Ag Ba Ag", "substrate_atoms": 48, "positions_from_the_learned_potential_A": [[-6.4, -1.16, 7.21], [-8.01, 0.61, 8.15], [-6.4, 2.4, 9.05], [-6.41, -0.0, 10.04], [-8.01, 1.79, 11.07], [-4.8, -0.62, 12.03], [-6.41, 1.19, 13.01], [-6.41, -1.23, 13.98], [-8.01, 0.56, 14.99], [-6.42, 2.39, 15.95], [-9.56, -0.05, 16.91], [-7.95, 1.72, 17.86], [-3.2, -1.16, 7.21], [-4.8, 0.61, 8.15], [-3.2, 2.4, 9.05], [-3.2, -0.0, 10.04], [-4.81, 1.79, 11.07], [-3.2, 3.59, 12.03], [-3.19, 1.2, 13.02], [-4.81, 3.0, 13.97], [-4.82, 0.59, 14.97], [-3.21, 2.4, 15.95], [-6.4, -0.02, 16.86], [-4.8, 1.82, 17.79], [-1.6, 3.05, 7.21], [-1.6, 0.61, 8.15], [-11.21, -1.81, 9.05], [-12.81, -0.0, 10.04], [-1.6, 1.79, 11.07], [-11.21, -0.62, 12.03], [-11.21, -3.02, 13.04], [-1.6, 3.0, 14.01], [-1.59, 0.59, 15.02], [-11.23, -1.82, 16.1], [-3.24, -0.02, 16.85], [-1.81, 1.7, 17.92], [-9.61, -1.16, 7.21], [-9.61, -3.6, 8.15], [-8.01, -1.81, 9.05], [-9.61, -0.0, 10.04], [-9.61, -2.42, 11.07], [-8.01, -0.62, 12.03], [-9.62, 1.19, 13.03], [-9.61, -1.23, 14.01], [-11.22, 0.57, 15.06], [-7.98, -1.84, 16.0], [-0.05, -0.01, 16.98], [-9.47, -2.54, 17.89], [-5.51, 0.44, 33.11], [-3.36, -1.16, 32.36], [-0.46, -0.07, 32.36], [-2.71, 1.49, 31.77], [-5.52, 0.44, 29.94], [-1.91, -0.61, 29.96], [-2.71, 1.49, 28.31], [-0.51, -0.09, 27.47], [-3.31, -1.14, 27.47], [-11.12, -1.67, 26.63], [-2.71, 1.49, 24.97], [-4.71, -1.67, 24.96], [-5.48, 0.43, 23.34], [-3.21, -1.16, 22.48], [-0.56, -0.06, 22.44], [-2.68, 1.5, 21.49], [-5.32, -0.16, 20.11], [-1.84, -0.63, 19.51], [-11.12, -1.67, 33.11], [-8.97, -3.26, 32.36], [-6.07, -2.17, 32.36], [-8.32, -0.61, 31.77], [-11.12, -1.67, 29.94], [-7.51, -2.72, 29.96], [-8.32, -0.62, 28.31], [-6.11, -2.2, 27.47], [-8.92, -3.25, 27.47], [-5.51, 0.44, 26.63], [-8.32, -0.61, 24.97], [-10.32, -3.78, 24.96], [-11.16, -1.66, 23.35], [-8.93, -3.2, 22.55], [-6.12, -2.26, 22.54], [-8.3, -0.61, 21.74], [-11.21, -1.18, 20.07], [-7.68, -2.75, 19.97]], "relaxed_positions_A": [[-6.4, -1.16, 7.21], [-8.01, 0.61, 8.15], [-6.4, 2.4, 9.05], [-6.41, -0.0, 10.04], [-8.01, 1.79, 11.07], [-4.8, -0.62, 12.03], [-6.41, 1.19, 13.02], [-6.41, -1.23, 13.99], [-8.01, 0.57, 15.0], [-6.41, 2.38, 15.98], [-9.58, -0.07, 16.92], [-7.96, 1.71, 17.86], [-3.2, -1.16, 7.21], [-4.8, 0.61, 8.15], [-3.2, 2.4, 9.05], [-3.2, -0.0, 10.04], [-4.81, 1.79, 11.07], [-3.2, 3.59, 12.03], [-3.2, 1.19, 13.02], [-4.81, 3.0, 13.99], [-4.81, 0.59, 14.99], [-3.2, 2.39, 15.98], [-6.41, -0.05, 16.89], [-4.79, 1.79, 17.81], [-1.6, 3.05, 7.21], [-1.6, 0.61, 8.15], [-11.21, -1.81, 9.05], [-12.81, -0.0, 10.04], [-1.6, 1.79, 11.07], [-11.21, -0.62, 12.03], [-11.21, -3.02, 13.04], [-1.59, 2.99, 14.01], [-1.58, 0.58, 15.03], [-11.24, -1.83, 16.09], [-3.22, -0.05, 16.86], [-1.77, 1.68, 17.94], [-9.61, -1.16, 7.21], [-9.61, -3.6, 8.15], [-8.01, -1.81, 9.05], [-9.61, -0.0, 10.04], [-9.61, -2.42, 11.07], [-8.01, -0.62, 12.03], [-9.62, 1.18, 13.03], [-9.62, -1.23, 14.02], [-11.22, 0.57, 15.06], [-7.99, -1.85, 16.02], [-0.04, -0.04, 16.99], [-9.52, -2.54, 17.89], [-5.54, 0.51, 33.17], [-3.39, -1.09, 32.41], [-0.49, -0.0, 32.41], [-2.74, 1.56, 31.83], [-5.54, 0.51, 30.0], [-1.93, -0.55, 30.02], [-2.74, 1.56, 28.36], [-0.53, -0.02, 27.52], [-3.34, -1.07, 27.53], [-11.15, -1.6, 26.69], [-2.74, 1.56, 25.02], [-4.74, -1.6, 25.02], [-5.51, 0.48, 23.34], [-3.18, -1.14, 22.57], [-0.58, 0.02, 22.48], [-2.7, 1.53, 21.5], [-5.16, -0.3, 20.14], [-1.8, -0.68, 19.5], [-11.15, -1.6, 33.17], [-8.99, -3.2, 32.41], [-6.09, -2.11, 32.41], [-8.34, -0.55, 31.83], [-11.15, -1.6, 30.0], [-7.54, -2.66, 30.02], [-8.34, -0.55, 28.36], [-6.14, -2.13, 27.52], [-8.94, -3.18, 27.53], [-5.54, 0.5, 26.69], [-8.34, -0.55, 25.02], [-10.34, -3.71, 25.02], [-11.19, -1.58, 23.4], [-8.96, -3.09, 22.57], [-6.16, -2.2, 22.61], [-8.27, -0.5, 21.71], [-11.23, -1.09, 20.14], [-7.77, -2.64, 19.97]], "largest_force_eV_per_A": 0.02}, "run_times": ["structure search with the learned potential PET-MAD and D3 (84 atoms): 168 s on 16 vCPUs (AMD EPYC).", "r²SCAN+rVV10 relaxation of a slab in our DFT code, 5 runs (36 to 84 atoms): 45 to 238 s each on 16 vCPUs (AMD EPYC, Intel Xeon).", "r²SCAN+rVV10 single point of a slab in our DFT code, 5 runs (36 to 84 atoms): 58 to 245 s each on 16 vCPUs (AMD EPYC, Intel Xeon)."]}